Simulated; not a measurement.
{"property": "migration barrier of a dopant or an impurity", "host": "HfSiO4", "host_structure": "zircon-type", "guest": "Ta", "defect": "interstitial Ta", "charge": 5, "unpaired_electrons": 0, "choice_of_charge": "A rough first look in r²SCAN tried the charges +5, +4, +3 and +2. This one was taken as the lowest of those over part of the gap. It needn't be the stable one at a given Fermi level.", "definition": "The highest point of the lowest path that was found on which the guest can travel without end in at least one direction, counted from the defect's lowest form (a form is a relaxed local minimum), at a fixed charge and spin. As for diffusion in equilibrium, the path needn't pass through that form, though a guest that starts there has to get out of it first. The guest may take a host atom's site while that atom stays beside it (within 3.3 Å for the lowest form, unless the path has a lower one, and about 4.7 Å on the way, or 0.3 Å more in the larger cell). It leaves out the energy to form the defect, and any trapping at others.", "method": "Plane-wave PAW DFT in our DFT code, on the host's r²SCAN lattice, with the supercell fixed and all atoms free. Forms were relaxed from many starts and joined by climbing-image elastic bands, in r²SCAN at 420 eV, in 96 sites with one mean-value k-point. The search then went on from its low forms and hops in 324 sites with the Γ point. In all it took 159 relaxations and 116 bands in r²SCAN. r²SCAN's barrier is from single points on the deciding structures, at 520 eV with one mean-value k-point. HSE06's adds to each of those the change from r²SCAN to HSE06 in the 96-site cell, where both relaxed the forms and the bands. HSE06 had no search of its own. The barrier has no spin polarisation. Single points at 420 eV, with the searches' k-points, then tested the lowest form and the highest saddle against r²SCAN's triplet and, if that lay under 2.5 eV above, against a start with opposite spins. Warnings about magnetism can come from those. A charged cell has a uniform background, and no correction, which would nearly cancel in a barrier. There is no zero-point, thermal, spin–orbit or added dispersion term.", "known_errors": "Against measured barriers of interstitials, r²SCAN missed 13 in covalent semiconductors, mostly silicon, by 0.11 eV on average (at worst 0.75 too low); 5 of H, Li and He in TiO₂, SnO₂ and In₂O₃ by 0.42 eV on average (at worst 1.15 too low); and 10 loosely measured ones, most in nitrides, by 0.43 eV on average (at worst 1.15 too low). HSE06 did about as well. None was of a halogen or in HfO₂, ZrO₂ or Al₂O₃, and a measured barrier can include trapping or be along a harder direction. The search can miss a lower form or path. A second one, with other random starts and twice the effort, moved 3 of 97 barriers by over 0.1 eV. VASP, on the same structures, came within 0.02 eV of 18 r²SCAN barriers of closed-shell defects in hosts with a gap, on average, and 0.11 at worst.", "migration_barrier_eV": {"r2SCAN": 1.15, "HSE06": 1.12}, "r2SCAN_barrier_is_for_travel": "along [0 0 1]", "directions": {"about": "These are r²SCAN's as relaxed, and those by extent count from form A. Directions and planes are in the conventional cell, and stand for their equivalents, which together may span more dimensions than one path does. All but the lowest had a lighter search, and so are upper bounds.", "r2SCAN_barriers_by_extent_of_travel_eV": {"along [0 0 1]": 1.15, "in all three dimensions": 1.98}}, "path": {"about": "Structures and energies here are r²SCAN's as relaxed, before the final single points, and energies count from form A. A letter stands for all of a form's copies by symmetry, and a hop may be taken either way. Up to five of the lowest forms are listed, with those on the path. Other atoms than those named may lie well off their sites.", "forms": {"A": {"r2SCAN_energy_eV": 0.0, "is": "Ta between the sites, with a displaced Si atom 3.6 Å from it. Nearest to the guest are 5 O at 1.82 to 2.06 Å."}, "B": {"r2SCAN_energy_eV": 0.13, "is": "Ta between the sites. Nearest to the guest are 4 O at 1.84 to 1.92 Å."}, "C": {"r2SCAN_energy_eV": 0.35, "is": "Ta between the sites, with a displaced Si atom 3.6 Å from it. Nearest to the guest are 2 O at 1.82 to 1.83 Å, 2 O at 2.05 Å and 2 O at 2.26 to 2.27 Å."}, "D": {"r2SCAN_energy_eV": 0.51, "is": "Ta between the sites, with a displaced Si atom 3.2 Å from it. Nearest to the guest are 5 O at 1.81 to 2.10 Å."}, "E": {"r2SCAN_energy_eV": 0.99, "is": "Ta on a site of Hf, with a displaced Hf atom 3.0 Å from it. Nearest to the guest are 7 O at 1.95 to 2.15 Å."}, "F": {"r2SCAN_energy_eV": 1.03, "is": "Ta between the sites, with a displaced Si atom 3.1 Å from it. Nearest to the guest are 4 O at 1.79 to 2.06 Å."}, "G": {"r2SCAN_energy_eV": 1.08, "is": "Ta between the sites. Nearest to the guest are 3 O at 1.84 to 1.88 Å and 2 O at 2.11 to 2.27 Å."}}, "hops": [{"hop": 1, "between": ["D", "B"], "largest_moves": "Si by 1.4 Å", "r2SCAN_energies_along_it_eV": [0.51, 0.88, 1.15, 0.94, 0.61, 0.13], "is_the_highest": true}, {"hop": 2, "between": ["A", "D"], "largest_moves": "Ta by 0.9 Å, Si by 0.8 Å and O by 0.8 Å", "r2SCAN_energies_along_it_eV": [0.0, 0.06, 0.4, 1.14, 0.58, 0.51]}, {"hop": 3, "between": ["A", "C"], "largest_moves": "O by 0.7 Å", "r2SCAN_energies_along_it_eV": [0.0, 0.09, 0.28, 0.36, 0.35]}], "a_sequence_of_hops_that_repeats": [1, 2, 3, 3, 2, 1], "at_the_highest_saddle": "Nearest to the guest are 4 O at 1.83 to 1.95 Å and 1 O at 2.24 Å."}, "r2SCAN_as_relaxed_by_sites_in_the_supercell_eV": {"96": 1.26, "324": 1.15, "96, for the larger cell's form and saddle": 1.26}, "structures": {"about": "The cells are the host's r²SCAN ones. The atoms are those within 4.5 Å of the guest, in Å from it, as r²SCAN relaxed them. The saddle needn't lie beside the lowest form.", "space_group": "I4_1/amd (141)", "conventional_cell_ang": [[6.582, 0.0, 0.0], [0.0, 6.582, 0.0], [0.0, 0.0, 5.971]], "supercell_ang": [[-9.872, 9.872, 8.957], [9.872, -9.872, 8.957], [9.872, 9.872, -8.957]], "lowest_form": ["Ta 0.00 0.00 0.00", "O -1.61 0.23 0.80", "O 0.01 -1.07 -1.47", "O -0.09 1.81 -0.83", "O 0.60 -1.02 1.68", "O 2.06 0.06 0.02", "O 0.71 1.93 1.45", "Si 2.15 -1.24 1.08", "O -1.50 -2.36 0.75", "Hf -1.50 2.34 1.28", "Si -1.39 2.13 -1.89", "Hf 2.17 2.29 -0.43", "Hf 2.15 -1.21 -2.03", "O 2.14 -2.38 -0.02", "O 2.05 0.94 -2.28", "Hf -1.41 -1.12 2.70", "O -2.58 -1.31 -1.54", "O -1.42 0.89 -2.92", "O -2.52 2.25 -0.74", "O -1.33 0.97 3.08", "Si -2.60 -2.41 -0.39", "Si 1.93 2.09 2.58", "Hf -1.30 -1.14 -3.43", "O 0.80 -1.12 -3.80", "O 3.17 -1.16 2.28", "O 3.16 2.15 1.50", "O -3.41 -1.03 2.26", "O 1.95 0.88 3.66", "O -3.47 2.20 1.58", "O 1.98 -3.24 -2.32", "Si 2.00 2.14 -3.37", "O -0.10 -4.42 -0.74", "O -1.24 4.26 0.69", "O -1.15 -3.17 -2.97"], "highest_saddle": ["Ta 0.00 0.00 0.00", "O -1.04 -1.45 -0.40", "O -1.02 1.49 0.39", "O 0.38 0.33 -1.85", "O 0.38 -0.23 1.90", "O 1.51 -1.63 -0.30", "O 1.51 1.69 0.32", "Hf 0.19 -1.65 -2.48", "Hf 0.20 1.72 2.46", "Si 0.89 3.06 -0.26", "O -3.06 -0.33 1.17", "Si 1.52 -2.83 0.78", "O -3.08 0.52 -1.15", "O 0.41 -2.83 1.91", "O 0.26 3.05 -1.72", "Hf -3.14 -1.57 -0.77", "O -1.86 -1.56 -2.71", "Hf -3.13 1.75 0.77", "O -1.85 1.78 2.71", "O 3.56 -0.36 1.13", "O 0.13 3.57 1.24", "O 3.56 0.56 -1.16", "O 2.34 -1.58 -2.68", "O 2.32 1.77 2.69", "Hf 3.66 -1.47 -0.89", "O -1.79 -1.55 3.28", "O 0.11 -3.61 -1.86", "Hf 0.23 -1.53 3.77", "Hf 0.24 1.71 -3.69", "Si -3.04 -1.56 2.24", "O -1.80 1.72 -3.26", "Hf 3.65 1.74 0.81", "Si -3.04 1.74 -2.21", "O 0.22 -0.36 -4.22", "O -3.05 -2.77 1.15", "O 0.21 0.57 4.24", "O 2.30 -1.43 3.36", "O 3.13 -2.77 1.27", "O 2.29 1.75 -3.29", "O -3.02 2.96 -1.13", "Si 3.51 -1.45 2.31"]}, "warnings_in_any_run_including_those_set_aside": {"cutoff_below_recommended": "The cutoff of 420 eV is below the recommended 500 eV.", "changed_orbitals": "An atom's p, d or f electrons moved to other orbitals or atoms between two SCF runs.", "barrier_in_doubt": "The path is highest at an end point, so it has no barrier, to the accuracy of force_tolerance.", "neb_end_point": "The last end point is at least 0.365 eV higher than another geometry on the same side of the energy maximum, so the barrier from this end point is underestimated."}, "run_times": ["a first look at one charge, with several r²SCAN relaxations side by side, in our DFT code (97 atoms): 496 s on 16 vCPUs (AMD EPYC).", "a stretch of the search, which is many r²SCAN relaxations and elastic bands, in our DFT code, 4 runs (97 to 325 atoms): 3,024 to 6,492 s each on 16 vCPUs (AMD EPYC).", "r²SCAN single point, in our DFT code, 2 runs (97 atoms): 21 to 24 s each on 16 vCPUs (AMD EPYC).", "r²SCAN single point, at the higher cutoff and on the finer mesh, in our DFT code, 5 runs (325 atoms): 139 to 160 s each on 16 vCPUs (AMD EPYC).", "relaxations in r²SCAN and then in HSE06, in our DFT code, 2 runs (97 atoms): 86 to 88 s each on 16 vCPUs (AMD EPYC).", "elastic bands in r²SCAN and then in HSE06, with their ends' relaxations, in our DFT code, 3 runs (97 atoms): 396 to 529 s each on 16 vCPUs (AMD EPYC).", "HSE06 single point, in our DFT code (97 atoms): 70 s on 16 vCPUs (AMD EPYC).", "r²SCAN single points that test a closed shell against spin-polarised states, in our DFT code, 3 runs (97 to 325 atoms): 73 to 335 s each on 16 vCPUs (AMD EPYC)."]}